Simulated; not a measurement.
{"formula": "Ba(ClO3)2·H2O", "space_group": "C2/c", "property": "spin–orbit splittings at the band edges", "method": {"name": "r²SCAN with spin–orbit coupling", "program": "dft", "known_error": "In our tests on 11 semiconductors with no atom heavier than tellurium, r²SCAN's split-off energies were typically 5% under the measured ones (in Carrier and Wei, arXiv:cond-mat/0403409), while its gaps are usually too narrow, and its spin splittings have had only one test against measurement (Sakano et al., arXiv:1205.3005)."}, "notes": ["The bands, and so the gap, were made self-consistent with spin–orbit coupling, with no atom moved.", "The crystal has an inversion, which with time reversal keeps every level twofold, so no band's spins are split.", "Coordinates of k are in the reciprocal axes of the conventional cell.", "The remaining notes are on the crystal's structure and ground state.", "The gap in r²SCAN is typically 20 to 30% too narrow, by our tests."], "values": {"r²SCAN_gap_without_the_coupling_eV": 5.81, "r²SCAN_gap_with_the_coupling_eV": 5.81, "valence_top_at": "near k = (0.92, 0, −0.42)", "conduction_bottom_at": "zone-boundary point k = (0.5, 0.5, 0)", "valence_spin_splitting_meV": 0, "valence_spin_splitting_coefficient_α_eV_Å": 0, "conduction_spin_splitting_meV": 0, "conduction_spin_splitting_coefficient_α_eV_Å": 0}, "structure": {"cell": {"a": 12.572, "b": 7.858, "c": 8.922, "beta": 131.6}, "sites": [["Ba", "4e", 0, 0.1441, 0.25], ["H", "8f", 0.0419, 0.2715, 0.8651], ["Cl", "8f", 0.1953, 0.4755, 0.6928], ["O", "4e", 0, 0.8008, 0.25], ["O", "8f", 0.1153, 0.3605, 0.1191], ["O", "8f", 0.1523, 0.0174, 0.6364], ["O", "8f", 0.191, 0.4106, 0.5306]], "relaxed_in": "r²SCAN", "starting_structure": "a measured one from the Crystallography Open Database"}, "ground_state": {"method": "r²SCAN", "program": "dft", "energy_above_hull_meV_per_atom": 97, "magnetic_order": "none"}, "notes_on_the_results": {"notes": ["Without the coupling, neither edge is a threefold level that lies clear of the other bands, so no split-off energy is given."]}, "run_times": {"this_property": ["r²SCAN+SOC single point with band energies (24 atoms, 3×3×3 k-mesh, with a search for the band edges over many further k-points): 20 s on 16 vCPUs (AMD EPYC)."]}}